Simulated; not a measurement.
{"property": "migration barrier of a dopant or an impurity", "host": "Si", "host_structure": "diamond-cubic", "guest": "Sn", "defect": "interstitial Sn", "charge": 2, "unpaired_electrons": 0, "choice_of_charge": "A rough first look in r²SCAN tried the charges +4, +2 and 0, and set aside +4, for which it had no lowest form that held its carriers. This one was taken as the lowest of the rest over part of the gap. It needn't be the stable one at a given Fermi level.", "definition": "The highest point of the lowest path that was found on which the guest can travel without end in at least one direction, counted from the defect's lowest form (a form is a relaxed local minimum), at a fixed charge and spin. As for diffusion in equilibrium, the path needn't pass through that form, though a guest that starts there has to get out of it first. The guest may take a host atom's site while that atom stays beside it (within 3.3 Å for the lowest form, unless the path has a lower one, and about 4.7 Å on the way, or 0.3 Å more in the larger cell). It leaves out the energy to form the defect, and any trapping at others.", "method": "Plane-wave PAW DFT in our DFT code, on the host's r²SCAN lattice, with the supercell fixed and all atoms free. Forms were relaxed from many starts and joined by climbing-image elastic bands, in r²SCAN at 420 eV, in 64 sites with 2×2×2 k-points. The search then went on from its low forms and hops in 216 sites with one mean-value k-point. In all it took 71 relaxations and 44 bands in r²SCAN. r²SCAN's barrier is from single points on the deciding structures, at 520 eV with 2×2×2 k-points. HSE06's adds to each of those the change from r²SCAN to HSE06 in the 64-site cell, where both relaxed the forms and the bands. HSE06 had no search of its own. The barrier has no spin polarisation. Single points at 420 eV, with the searches' k-points, then tested the lowest form and the highest saddle against r²SCAN's triplet and, if that lay under 2.5 eV above, against a start with opposite spins. Warnings about magnetism can come from those. A charged cell has a uniform background, and no correction, which would nearly cancel in a barrier. There is no zero-point, thermal, spin–orbit or added dispersion term.", "known_errors": "Against measured barriers of interstitials, r²SCAN missed 13 in covalent semiconductors, mostly silicon, by 0.11 eV on average (at worst 0.75 too low); 5 of H, Li and He in TiO₂, SnO₂ and In₂O₃ by 0.42 eV on average (at worst 1.15 too low); and 10 loosely measured ones, most in nitrides, by 0.43 eV on average (at worst 1.15 too low). HSE06 did about as well. None was of a halogen or in HfO₂, ZrO₂ or Al₂O₃, and a measured barrier can include trapping or be along a harder direction. The search can miss a lower form or path. A second one, with other random starts and twice the effort, moved 3 of 97 barriers by over 0.1 eV. VASP, on the same structures, came within 0.02 eV of 18 r²SCAN barriers of closed-shell defects in hosts with a gap, on average, and 0.11 at worst.", "migration_barrier_eV": {"r2SCAN": 1.32, "HSE06": 1.37}, "r2SCAN_barrier_is_for_travel": "in all three dimensions", "directions": {"about": "These are r²SCAN's as relaxed, and those by extent count from form A. Directions and planes are in the conventional cell, and stand for their equivalents, which together may span more dimensions than one path does. All but the lowest had a lighter search, and so are upper bounds.", "r2SCAN_barriers_by_extent_of_travel_eV": {"in all three dimensions": 1.32}}, "path": {"about": "Structures and energies here are r²SCAN's as relaxed, before the final single points, and energies count from form A. A letter stands for all of a form's copies by symmetry, and a hop may be taken either way. Up to five of the lowest forms are listed, with those on the path. Other atoms than those named may lie well off their sites.", "forms": {"A": {"r2SCAN_energy_eV": 0.0, "is": "Sn on a site of Si, with a displaced Si atom 2.9 Å from it. Nearest to the guest are 4 Si at 2.52 to 2.63 Å and 1 Si at 2.85 Å."}, "B": {"r2SCAN_energy_eV": 0.17, "is": "Sn on a site of Si, with a displaced Si atom 2.6 Å from it. Nearest to the guest are 5 Si at 2.51 to 2.63 Å."}, "C": {"r2SCAN_energy_eV": 0.82, "is": "Sn between the sites. Nearest to the guest are 4 Si at 2.58 to 2.59 Å and 6 Si at 2.83 to 2.84 Å."}}, "hops": [{"hop": 1, "between": ["B", "A"], "largest_moves": "Si by 2.4 Å", "r2SCAN_energies_along_it_eV": [0.18, 0.5, 1.16, 0.78, 0.24, 0.0]}, {"hop": 2, "between": ["B", "B"], "largest_moves": "Si by 2.0 Å, Si by 2.0 Å and Sn by 1.9 Å", "r2SCAN_energies_along_it_eV": [0.18, 0.34, 0.97, 1.32, 1.08, 0.62, 0.28, 0.17], "is_the_highest": true}], "a_sequence_of_hops_that_repeats": [1, 2, 1], "at_the_highest_saddle": "Nearest to the guest are 2 Si at 2.47 Å."}, "r2SCAN_as_relaxed_by_sites_in_the_supercell_eV": {"64": 1.33, "216": 1.32, "64, for the larger cell's form and saddle": 1.33}, "structures": {"about": "The cells are the host's r²SCAN ones. The atoms are those within 4.5 Å of the guest, in Å from it, as r²SCAN relaxed them. The saddle needn't lie beside the lowest form.", "space_group": "Fd-3m (227)", "conventional_cell_ang": [[5.444, 0.0, 0.0], [0.0, 5.444, 0.0], [0.0, 0.0, 5.444]], "supercell_ang": [[0.0, -16.332, 0.0], [-16.332, 0.0, 0.0], [0.0, 0.0, -16.332]], "lowest_form": ["Sn 0.00 0.00 0.00", "Si -1.50 -1.51 1.35", "Si 1.51 1.50 1.35", "Si -1.49 1.49 -1.57", "Si 1.50 -1.50 -1.56", "Si 0.00 0.00 -2.85", "Si -2.76 0.00 2.62", "Si 0.00 2.76 2.62", "Si 0.01 -2.77 2.62", "Si 2.77 0.00 2.62", "Si -2.77 -2.77 -0.15", "Si 2.77 2.77 -0.15", "Si -2.80 2.80 -0.09", "Si 2.80 -2.80 -0.09", "Si -2.79 -0.01 -2.91", "Si 0.01 2.79 -2.91", "Si 0.00 -2.80 -2.91", "Si 2.80 0.00 -2.91", "Si -1.36 1.36 3.94", "Si 1.36 -1.36 3.94", "Si -4.10 1.35 1.22", "Si -1.35 4.10 1.22", "Si 1.35 -4.11 1.22", "Si 4.11 -1.35 1.22"], "highest_saddle": ["Sn 0.00 0.00 0.00", "Si 1.42 -1.42 -1.43", "Si -1.42 1.42 1.43", "Si -2.15 2.15 -0.73", "Si 2.15 -2.15 0.73", "Si -0.73 -2.16 -2.16", "Si 0.73 2.16 2.16", "Si -2.16 -0.73 2.16", "Si 2.16 0.73 -2.16", "Si 2.04 3.42 0.67", "Si -3.42 -2.04 0.67", "Si -2.04 -3.42 -0.67", "Si 3.42 2.04 -0.67", "Si -3.42 0.66 -2.04", "Si -0.66 3.42 -2.04", "Si 3.42 -0.66 2.05", "Si 0.66 -3.42 2.05", "Si 0.67 2.04 -3.43", "Si -2.04 -0.67 -3.43", "Si 2.04 0.67 3.43", "Si -0.67 -2.04 3.43"]}, "warnings_in_any_run_including_those_set_aside": {"cutoff_below_recommended": "The cutoff of 420 eV is below the recommended 500 eV.", "neb_end_point": "The first end point has a residual force of 0.0547 eV/Å, so the barrier from this end point is underestimated.", "lost_moment": "An atom or the cell lost its initial magnetic moment.", "gap_may_close": "The band gap may be spurious or overestimated because this calculation uses exact exchange with too few k-points."}, "run_times": ["a first look at one charge, with several r²SCAN relaxations side by side, in our DFT code (65 atoms): 153 s on 16 vCPUs (AMD EPYC).", "a stretch of the search, which is many r²SCAN relaxations and elastic bands, in our DFT code, 2 runs (65 to 217 atoms): 1,984 to 6,323 s each on 16 vCPUs (AMD EPYC).", "r²SCAN single point, in our DFT code, 2 runs (65 atoms): 31 to 39 s each on 16 vCPUs (AMD EPYC).", "r²SCAN single point, at the higher cutoff and on the finer mesh, in our DFT code, 4 runs (217 atoms): 123 to 184 s each on 16 vCPUs (AMD EPYC).", "relaxations in r²SCAN and then in HSE06, in our DFT code, 2 runs (65 atoms): 83 to 95 s each on 16 vCPUs (AMD EPYC).", "elastic bands in r²SCAN and then in HSE06, with their ends' relaxations, in our DFT code, 2 runs (65 atoms): 321 to 580 s each on 16 vCPUs (AMD EPYC).", "HSE06 single point, in our DFT code (65 atoms): 95 s on 16 vCPUs (AMD EPYC).", "r²SCAN single points that test a closed shell against spin-polarised states, in our DFT code (217 atoms): 367 s on 16 vCPUs (AMD EPYC).", "r²SCAN and HSE06 single points that test a closed shell against spin-polarised states, in our DFT code, 2 runs (65 atoms): 494 to 557 s each on 16 vCPUs (AMD EPYC)."]}